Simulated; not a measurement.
{"formula": "K2Mn2US6", "space_group": "C2/m", "property": "magnetic ground state among collinear orders", "method": {"name": "r²SCAN", "program": "dft", "known_error": "On compounds of Ce, Yb and the actinides in our tests, it told rightly whether a magnet has a net moment or is an antiferromagnet in 29 of 41, and gave moments to 30 of 43 that have no magnetic order. Its competing phases and elements may have used any of our builds. Put on one zero, their energies agreed within 0.13 meV per atom in nine of ten, but about one magnetic run in fifty ended in another state."}, "notes": ["The moments are spins alone, and a site's is that within a sphere whose radius is about 0.4 of its atom's shortest bond.", "A label such as S1 counts that element's sites, in the structure's order.", "The values with spin–orbit coupling rest on a further run, with no atom moved and the spins started along c. All the others leave it out. A small change in an actinide's spin doesn't show that the coupling matters little.", "The polarisation is averaged over about 0.1 eV.", "A partly filled 5f shell has several states in r²SCAN, and a calculation can end in one that is up to 0.1 eV per atom above the lowest, with another gap and another ranking of the magnetic orders.", "The moments on uranium are the spins alone, without the orbital moment, which opposes the spin and is usually as large or larger. The real moments on uranium, and their order, may be quite different, or they may vanish.", "r²SCAN can give a metal moments that are too large, or that the real one lacks, and can choose the wrong order."], "caution": "Some of these results are doubtful; see the notes after them.", "values": {"magnetic_order": "ferromagnetic", "kind_of_order_is_decided_in_this_method": false, "net_moment_μB_per_formula_unit": 10.0, "magnetisation_T": 0.43, "site_moments_μB": {"Mn": 4.03, "U": 1.42, "S1": -0.06, "S2": -0.05}, "spin_polarisation_at_fermi_level_percent": 100, "whole_band_gap_of_the_insulating_spin_eV": 2.51, "with_spin_orbit": {"sizes_of_spin_moments_μB": {"Mn": 4.03, "U": 1.29}, "net_spin_moment_μB_per_formula_unit": 9.93}, "without_it_on_the_same_k_points": {"sizes_of_spin_moments_μB": {"Mn": 4.03, "U": 1.41}, "net_spin_moment_μB_per_formula_unit": 10.0}, "list_of_orders": [{"order": "parallel spins", "energy_meV_per_magnetic_atom": 0}, {"order": "spins opposed in none of the Mn–U pairs at 3.64 Å, none of the Mn–Mn pairs at 3.70 Å, none at 3.75 Å and all at 7.82 Å", "energy_meV_per_magnetic_atom": 0.0}, {"order": "spins opposed in none of the Mn–U pairs at 3.64 Å, none of the Mn–Mn pairs at 3.70 Å, all at 3.75 Å and all at 7.82 Å", "energy_meV_per_magnetic_atom": 17.6}, {"order": "spins opposed in all of the Mn–U pairs at 3.64 Å, none of the Mn–Mn pairs at 3.70 Å, all at 3.75 Å and none at 7.82 Å", "energy_meV_per_magnetic_atom": 23}]}, "structure": {"cell": {"a": 6.596, "b": 10.974, "c": 7.908, "beta": 107.33}, "sites": [["K", "4g", 0, 0.1652, 0], ["Mn", "4h", 0, 0.3314, 0.5], ["U", "2c", 0, 0, 0.5], ["S", "4i", 0.2869, 0, 0.3205], ["S", "8j", 0.2219, 0.1745, 0.6917]], "relaxed_in": "r²SCAN", "starting_structure": "a calculated one from the Alexandria database"}, "ground_state": {"method": "r²SCAN", "program": "dft", "energy_above_hull_meV_per_atom": 3}, "notes_on_the_results": {"notes": ["By their coarse meshes of k-points, the list's energies can be several meV off.", "The magnetic order is undecided, since the lowest states are too close to rank with confidence. One of them has opposed spins and no net moment, and the values are for another.", "This is the lowest state found from 15 collinear starts. The list's distances and energies, per Mn or U atom, are from rougher runs with fewer k-points, on the structure relaxed from parallel spins. With the full k-points, and relaxed only where that promised a gain, the best other state lies within 0.1 meV per Mn or U atom of it. The list leaves out further states, from +17.6 up.", "It is a half-metal, with its gap in the minority spin. r²SCAN puts the filled 5f levels of uranium too high and the empty ones too low, which can close a gap, and then makes its magnetic order and spin polarisation unreliable.", "The ground state's bands, in r²SCAN, touch or overlap only slightly, and that functional can close a real gap."]}}